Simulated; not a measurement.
{"formula": "BaLa2PtO5", "space_group": "P4/mbm", "property": "dielectric response", "method": {"name": "r²SCAN perturbation theory, at 0 K", "program": "dft", "known_error": "In our tests against measurements, in r²SCAN, electronic permittivities over 5, in transition metals' compounds, were typically 16% too high (12 crystals), and static ones from 20 to 40 were 16% off (20, mostly measured at room temperature)."}, "notes": ["The indices and the reflectance, at normal incidence, hold well below the gap and above the vibrations, and the polarisability is by Clausius and Mossotti's relation. A single permittivity is a mean over directions, and the single index and the reflectance follow from the mean electronic permittivity. The principal indices are listed lowest first, and the birefringence is their spread.", "Tensors have x along a and y in the plane of a and b, and a Born tensor is that of the atom at its site's listed position, with a row for each direction of the field. An element's sites are numbered in the structure's order.", "The listed frequencies are harmonic, at Γ and transverse, with each degenerate set given once. Stability away from Γ wasn't calculated.", "The values leave out spin–orbit coupling.", "The remaining notes are on the crystal's structure and ground state.", "In our tests on compounds of Rh, Ir, Pd, Pt or Au with oxygen or a halogen, the gap in r²SCAN was typically 30 to 50% narrower than HSE06's, which may itself be too wide.", "With spin–orbit coupling a gap in r²SCAN is usually too narrow, so it needn't be nearer the real one than the gap without."], "caution": "Some of these results are doubtful; see the notes after them.", "structure": {"cell": {"a": 6.908, "c": 5.945}, "sites": [["Ba", "2a", 0, 0, 0], ["La", "4h", 0.1753, 0.6753, 0.5], ["Pt", "2d", 0, 0.5, 0], ["O", "2b", 0, 0, 0.5], ["O", "8k", 0.3586, 0.8586, 0.2464]], "relaxed_in": "r²SCAN", "starting_structure": "a measured one from the Crystallography Open Database"}, "values": {"static_permittivity": 29.6, "electronic_permittivity": 5.27, "ionic_permittivity": 24.3, "refractive_index": 2.3, "principal_refractive_indices": [2.271, 2.271, 2.346], "birefringence": 0.075, "reflectance_below_the_gap": 0.155, "electronic_polarisability_Å3_per_formula_unit": 19.9, "static_permittivity_tensor": [[30.9, 0, 0], [0, 30.9, 0], [0, 0, 27.0]], "electronic_permittivity_tensor": [[5.16, 0, 0], [0, 5.16, 0], [0, 0, 5.51]], "born_charges_e": [{"site": "Ba", "mean": 2.87, "tensor": [[2.98, -0.08, 0], [0.08, 2.98, 0], [0, 0, 2.66]]}, {"site": "La", "mean": 4.48, "tensor": [[4.49, 0.53, 0], [0.53, 4.49, 0], [0, 0, 4.47]]}, {"site": "Pt", "mean": 0.77, "tensor": [[0.1, -1.42, 0], [-1.42, 0.1, 0], [0, 0, 2.11]]}, {"site": "O1", "mean": -2.82, "tensor": [[-3.15, 0.37, 0], [-0.37, -3.15, 0], [0, 0, -2.14]]}, {"site": "O2", "mean": -2.45, "tensor": [[-2.23, -0.5, 0.55], [-0.5, -2.23, 0.55], [0.78, 0.78, -2.89]]}], "infrared_active_frequencies_cm-1": [75, 77, 80, 94, 126, 171, 172, 215, 242, 294, 322, 322, 390, 555, 617], "permittivity_that_each_adds": [2.64, 4.71, 2.25, 3.49, 3.22, 0.01, 0.35, 4.0, 0.88, 0.88, 0.57, 0.21, 0.06, 0.66, 0.39], "other_optical_frequencies_cm-1": [72, 77, 104, 114, 129, 132, 149, 161, 170, 201, 216, 232, 250, 271, 314, 329, 334, 350, 548, 631, 681, 693], "highest_polar_longitudinal_frequency_cm-1": 669}, "ground_state": {"method": "r²SCAN", "program": "dft", "energy_above_hull_meV_per_atom": 0, "magnetic_order": "none"}, "notes_on_the_results": {"notes": ["The k-mesh may be coarse for the vibrations. It wasn't refined further, since a small error in their forces would change the static permittivity by under 4%.", "Of the 24.3 that the ions add to the mean permittivity, 4.71 comes from the vibration at 77 cm⁻¹ (kinetic energy 73% Ba and 16% Pt), 4.00 from that at 215 cm⁻¹ (79% O and 13% Pt) and 3.49 from that at 94 cm⁻¹ (57% Pt and 29% La). The lowest vibration that adds 0.1 or more is at 75 cm⁻¹ (80% Ba and 14% Pt), and adds 2.64. The polar vibrations' mean frequency, weighted by what each adds and taken over inverse squares, is 102 cm⁻¹.", "The lowest optical vibration's kinetic energy is 100% La, and the highest one's 99% O.", "The structure's symmetry forbids piezoelectricity."]}, "run_times": {"this_property": ["r²SCAN DFPT Γ-point phonons, permittivity and Born charges with their ground state (18 atoms, 36 k-points, 36-point k-mesh for the density and further k-points of its own for the field's response): 43 s on 16 vCPUs (AMD EPYC)."]}}